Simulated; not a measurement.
{"formula": "Al2MoF9", "space_group": "P-3m1", "property": "Bader charges", "method": {"name": "r²SCAN+U (U = 2.7 eV on Mo), with Bader's analysis of the density", "program": "our DFT code", "known_error": "In our tests on over 100 crystals, our DFT code's and VASP's mean charges of an element differed by 0.01 e in the median, and by about 0.3 e at most, in perchlorates, where our DFT code's match a calculation with all the electrons."}, "notes": ["Sites are numbered by element in the order of the structure's list, and are given only where an element's atoms differ by 0.05 e or more.", "A Bader charge is not an oxidation state: in a salt it's usually smaller, and in an alloy it also counts how the atoms share the space.", "Our own script averages the atoms' charges, and gives any maximum of the density on a bond between two like atoms of a non-metal or metalloid to those atoms.", "The remaining notes are on the crystal's structure and ground state.", "The gap in r²SCAN+U may be too narrow, but a U on Mo or W can also open a gap in a crystal that is really a metal.", "r²SCAN+U can choose the wrong magnetic order, or give one to a crystal that really has none."], "values": {"mean_charges_e": {"Al": 2.66, "Mo": 2.27, "F": -0.84}, "charges_of_unlike_sites_e": {"F1": -0.89, "F2": -0.82}, "mean_basin_volumes_Å3": {"Al": 3.0, "Mo": 12.9, "F": 14.6}}, "structure": {"cell": {"a": 5.275, "c": 6.665}, "sites": [["Al", "2d", "1/3", "2/3", 0.3507], ["Mo", "1a", 0, 0, 0], ["F", "3f", 0.5, 0, 0.5], ["F", "6i", 0.1753, 0.8247, 0.1913]], "relaxed_in": "r²SCAN+U (U = 2.7 eV on Mo)", "starting_structure": "a calculated one, made by putting other elements into a structure from the Materials Project or the Crystallography Open Database and relaxing it with the learned potential PET-OMat"}, "ground_state": {"method": "r²SCAN+U", "program": "our DFT code", "energy_above_hull_meV_per_atom": 32, "magnetic_order": "antiferromagnetic"}, "notes_on_the_results": {"notes": ["The basins leave out 6% of the cell, where the density is under 0.001 electrons per bohr³."]}, "run_times": {"this_property": ["Our DFT code, r²SCAN+U single point with Bader charges (24 atoms, 144 k-points, spin-polarised): 24 s on 16 vCPUs (AMD EPYC)."]}}